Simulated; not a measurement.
{"formula": "Sr6Bi2SbI3", "space_group": "C2/m", "property": "Bader charges", "method": {"name": "r²SCAN+rVV10, with Bader's analysis of the density", "program": "our DFT code", "known_error": "In our tests on over 100 crystals, our DFT code's and VASP's mean charges of an element differed by 0.01 e in the median, and by about 0.3 e at most, in perchlorates, where our DFT code's match a calculation with all the electrons."}, "notes": ["A Bader charge is not an oxidation state: in a salt it's usually smaller, and in an alloy it also counts how the atoms share the space.", "Our own script averages the atoms' charges, and gives any maximum of the density on a bond between two like atoms of a non-metal or metalloid to those atoms.", "The values leave out spin–orbit coupling.", "The remaining notes are on the crystal's structure and ground state.", "Without spin–orbit coupling, the gap in r²SCAN+rVV10 of a compound of Pb, Bi or Po can be far wider than the real one, as it is in PbTe and Bi₂Te₃.", "With spin–orbit coupling a gap in r²SCAN+rVV10 is usually too narrow, so it needn't be nearer the real one than the gap without."], "values": {"mean_charges_e": {"Sr": 1.43, "Bi": -1.97, "Sb": -2.01, "I": -0.89}, "mean_basin_volumes_Å3": {"Sr": 22.1, "Bi": 59.8, "Sb": 57.9, "I": 56.3}}, "structure": {"cell": {"a": 8.431, "b": 14.603, "c": 8.276, "beta": 109.84}, "sites": [["Sr", "4i", 0.2586, 0, 0.7851], ["Sr", "8j", 0.2368, 0.1651, 0.2151], ["Bi", "4g", 0, 0.3333, 0], ["Sb", "2a", 0, 0, 0], ["I", "2d", 0, 0.5, 0.5], ["I", "4h", 0, 0.1664, 0.5]], "relaxed_in": "r²SCAN+rVV10", "starting_structure": "a calculated one from the Alexandria database"}, "ground_state": {"method": "r²SCAN+rVV10", "program": "our DFT code", "energy_above_hull_meV_per_atom": 13, "magnetic_order": "none"}, "run_times": {"this_property": ["Our DFT code, r²SCAN+rVV10 single point with Bader charges (12 atoms, 100 k-points): 9 s on 16 vCPUs (AMD EPYC)."]}}